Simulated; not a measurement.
{"formula": "Ag2ZnSiSe4", "space_group": "I-4", "property": "electric field gradients and quadrupole couplings", "method": {"name": "r²SCAN", "program": "dft", "known_error": "In our tests on 74 crystals, 83 quadrupole couplings of various elements lay typically 10% from the measured ones, and within 25% four times in five, though small ones can be far off."}, "notes": ["The gradients are for atoms at rest. Vzz is the tensor's principal value of largest size. A coupling is the size of eQVzz/h, for the isotope's tabulated quadrupole moment Q (Stone, IAEA, INDC(NDS)-0833, 2021). A site's number counts its element's sites in the structure's order.", "The remaining notes are on the crystal's structure and ground state.", "r²SCAN puts Cu's and Ag's filled d levels too high, so such a compound's gap is typically 0.6 to 1.1 eV too narrow, and can close."], "values": {"sites": {"Ag1": {"Vzz_1e21_V_per_m2": 1.89, "asymmetry": 0.0}, "Ag2": {"Vzz_1e21_V_per_m2": 8.24, "asymmetry": 0.0}, "Zn": {"Vzz_1e21_V_per_m2": -0.44, "asymmetry": 0.0, "Vzz_axis": "along c", "isotope": "67Zn", "quadrupole_coupling_size_MHz": 1.31, "highest_NQR_line_MHz": 0.392}, "Si": {"Vzz_1e21_V_per_m2": 0.053, "asymmetry": 0.0}, "Se": {"Vzz_1e21_V_per_m2": 23.9, "asymmetry": 0.42}}}, "structure": {"cell": {"a": 5.981, "c": 10.79}, "sites": [["Ag", "2a", 0, 0, 0], ["Ag", "2c", 0, 0.5, 0.25], ["Zn", "2b", 0, 0, 0.5], ["Si", "2d", 0, 0.5, 0.75], ["Se", "8g", 0.2096, 0.2645, 0.6295]], "relaxed_in": "r²SCAN", "starting_structure": "a calculated one, made by putting other elements into a structure from the Materials Project or the Crystallography Open Database and relaxing it with the learned potential PET-OMat"}, "ground_state": {"method": "r²SCAN", "program": "dft", "energy_above_hull_meV_per_atom": 6, "magnetic_order": "none"}, "run_times": {"this_property": ["r²SCAN single point with electric field gradients (8 atoms, 200 k-points): 21 s on 4 vCPUs (Intel Xeon)."]}}